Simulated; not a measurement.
{"material": "amorphous Nb₀.₈Si₀.₂O₁.₇₅N₀.₄₄ on 4H-SiC", "family": "amorphous insulators on GaN and silicon carbide", "design": {"channel": "4H-SiC", "host": "Nb", "guest": "Si", "share": 0.2, "nitrogen": 0.2}, "what": "one cell of amorphous Nb₀.₈Si₀.₂O₁.₇₅N₀.₄₄", "formula": "Nb27N15O59Si7", "method": "Quenched from the melt with the learned potential PET-MAD, which also gave the vibrations, and relaxed with its cell in r²SCAN (our DFT code). The gap with vibrations is from one snapshot, so its difference from the gap at rest is noisy. A gap is at Γ. It passes over one filled level for every 20 anions, and up to as many empty ones that are spread over fewer than ten atoms. The optical permittivity is from r²SCAN in VASP.", "check_against_measurements": {"summary": "Barriers for holes were compared with 18 photoemission values from three groups, mostly of simple oxides on GaN. A change of insulator within one group's values was 0.63 eV off, against 1.03 eV for predicting no change, but among the metal oxides alone it was hardly better than predicting no change. Barriers for electrons failed the same check (1.6 eV off, no better than no change), and oxynitrides, the interface's own dipole and the other properties are unchecked.", "properties": {"barrier for holes": {"bar": "missed, with an error in a change of 0.63 eV, where 0.5 was allowed and predicting no change gives 1.03", "least_change_taken_as_resolved": "0.65 eV"}}, "failed": {"barrier for electrons": "an error in a change of 1.63 eV, against a bar of 0.50 and 1.60 for predicting no change"}}, "known_limit": "Against 12 measured cases on GaN and SiC, ten of this method's conduction edges were within about 0.8 eV, as often high as low. MgO's was about 3 eV too low, and that of an oxide of Al and Ti 1.5 eV too high. So a change in the barrier for electrons between insulators was no better than predicting none.", "caveats": ["By our own rule, a cell is partly crystallised if its cations' strongest Bragg peak is over half a perfect crystal's. Glassy ones have 0.15 to 0.4 of it, and some lie between.", "The hybrid's gaps of these glasses can miss those of real films by about 2 eV either way. Silica's is 9.9 eV against a measured 8.9 (Afanas'ev and Stesmans, 2000), and MgO's barriers on GaN are 2.3 eV for holes and 0.1 for electrons, against a measured 1.2 and 2.8 (Supardan and colleagues, 2019)."], "quench_ps": 13.8, "partly_crystallised": false, "gap_ev": {"r2scan": 2.831, "hse06": 3.666, "dielectric_dependent_pbe0": 4.562, "dielectric_dependent_pbe0_with_vibrations": 4.337}, "cations": {"Nb": {"anions_around": 5.148, "median_bond_angstrom": 1.935}, "Si": {"anions_around": 4.0, "median_bond_angstrom": 1.643}}, "largest_force_left_ev_angstrom": 0.042, "structure_from_learned_potential": {"lattice_angstrom": [[12.395, 0.0, 0.0], [0.0, 12.395, 0.0], [0.0, 0.0, 12.395]], "sites_fractional": [["Si", 0.7259, 0.8028, 0.4107], ["Nb", 0.0663, 0.7624, 0.7803], ["Si", 0.0243, 0.2975, 0.3606], ["N", 0.9591, 0.8423, 0.1076], ["Nb", 0.8426, 0.849, 0.7337], ["O", 0.9337, 0.124, 0.6195], ["Nb", 0.4898, 0.3474, 0.9373], ["O", 0.8742, 0.3837, 0.0001], ["N", 0.2268, 0.3607, 0.172], ["O", 0.8715, 0.9823, 0.8191], ["O", 0.3695, 0.5015, 0.3287], ["Nb", 0.7257, 0.6199, 0.7319], ["O", 0.1801, 0.5799, 0.2707], ["O", 0.9017, 0.5089, 0.5952], ["O", 0.9388, 0.3312, 0.4552], ["O", 0.3998, 0.6381, 0.8325], ["O", 0.531, 0.3406, 0.2958], ["O", 0.1048, 0.0871, 0.7967], ["Nb", 0.9845, 0.7541, 0.5194], ["Nb", 0.4532, 0.4125, 0.4172], ["Nb", 0.2314, 0.4318, 0.2998], ["Nb", 0.9144, 0.4988, 0.4479], ["O", 0.0815, 0.6476, 0.6495], ["N", 0.7779, 0.5338, 0.4157], ["O", 0.8306, 0.5928, 0.032], ["N", 0.8162, 0.4922, 0.7928], ["N", 0.9114, 0.211, 0.8484], ["Nb", 0.2142, 0.3245, 0.0271], ["Nb", 0.2277, 0.2001, 0.4881], ["O", 0.3767, 0.0228, 0.0166], ["O", 0.0847, 0.4143, 0.359], ["O", 0.355, 0.1098, 0.4394], ["N", 0.9807, 0.843, 0.6645], ["O", 0.1581, 0.4488, 0.9615], ["O", 0.0003, 0.6215, 0.4329], ["O", 0.9712, 0.2703, 0.2459], ["O", 0.7879, 0.0105, 0.2343], ["Nb", 0.9543, 0.0954, 0.7664], ["O", 0.7212, 0.1205, 0.5613], ["Nb", 0.5196, 0.0411, 0.0155], ["Nb", 0.1623, 0.6731, 0.1573], ["O", 0.1685, 0.8183, 0.2065], ["N", 0.2541, 0.6252, 0.0427], ["O", 0.6923, 0.8182, 0.2802], ["N", 0.1173, 0.6177, 0.8429], ["Si", 0.6761, 0.9961, 0.5583], ["Nb", 0.2395, 0.1243, 0.7362], ["O", 0.0089, 0.0422, 0.2307], ["O", 0.5892, 0.1013, 0.3605], ["O", 0.8302, 0.7054, 0.6584], ["O", 0.8534, 0.3186, 0.6526], ["Nb", 0.909, 0.7249, 0.0135], ["O", 0.0937, 0.2332, 0.0133], ["O", 0.2499, 0.2631, 0.7916], ["O", 0.1998, 0.0871, 0.5909], ["O", 0.0278, 0.4416, 0.7347], ["O", 0.1068, 0.202, 0.3971], ["O", 0.7295, 0.3002, 0.4495], ["N", 0.6544, 0.5615, 0.6197], ["O", 0.5654, 0.0046, 0.1593], ["O", 0.3393, 0.8072, 0.9683], ["Nb", 0.0696, 0.9252, 0.1505], ["O", 0.6403, 0.3885, 0.9559], ["O", 0.3516, 0.2801, 0.9943], ["Nb", 0.4045, 0.6364, 0.9702], ["Nb", 0.9382, 0.253, 0.9904], ["Nb", 0.6397, 0.2462, 0.3419], ["N", 0.1674, 0.8579, 0.8284], ["O", 0.5399, 0.1834, 0.9699], ["O", 0.3995, 0.4169, 0.5655], ["O", 0.6527, 0.706, 0.457], ["O", 0.7406, 0.222, 0.2371], ["O", 0.6953, 0.7847, 0.7898], ["Nb", 0.6413, 0.774, 0.9366], ["Si", 0.141, 0.5797, 0.9688], ["Nb", 0.7535, 0.4938, 0.9371], ["O", 0.5477, 0.0184, 0.5878], ["O", 0.7484, 0.9304, 0.643], ["N", 0.0468, 0.6341, 0.0592], ["O", 0.0789, 0.8299, 0.4551], ["O", 0.5276, 0.7159, 0.0218], ["N", 0.6652, 0.6107, 0.8899], ["N", 0.4477, 0.3672, 0.7965], ["O", 0.3198, 0.0247, 0.8111], ["O", 0.2331, 0.487, 0.711], ["O", 0.1547, 0.9681, 0.0317], ["Nb", 0.8852, 0.1366, 0.2417], ["Nb", 0.8368, 0.217, 0.533], ["Nb", 0.3305, 0.3713, 0.6939], ["Si", 0.6658, 0.5779, 0.4846], ["N", 0.9302, 0.7678, 0.8672], ["O", 0.58, 0.9254, 0.9346], ["O", 0.4424, 0.4843, 0.9963], ["O", 0.5616, 0.5121, 0.4353], ["N", 0.6797, 0.9298, 0.4405], ["O", 0.3017, 0.3209, 0.3935], ["Nb", 0.2646, 0.9229, 0.9281], ["Nb", 0.4693, 0.1373, 0.5308], ["O", 0.2091, 0.3045, 0.5868], ["O", 0.8771, 0.1437, 0.3971], ["Nb", 0.6576, 0.9688, 0.281], ["O", 0.7581, 0.7933, 0.0211], ["Si", 0.1142, 0.5429, 0.7282], ["Si", 0.8996, 0.4314, 0.7018], ["O", 0.3822, 0.1912, 0.6417], ["O", 0.5253, 0.2662, 0.4846], ["O", 0.8763, 0.1528, 0.0829], ["O", 0.8522, 0.7911, 0.4429]]}, "structure_after_r2scan": {"lattice_angstrom": [[12.523, 0.317, -0.175], [0.317, 12.296, -0.077], [-0.175, -0.077, 12.478]], "sites_fractional": [["Si", 0.7102, 0.8091, 0.4162], ["Nb", 0.0662, 0.7553, 0.7741], ["Si", 0.028, 0.2955, 0.3523], ["N", 0.0031, 0.807, 0.1044], ["Nb", 0.8441, 0.849, 0.7355], ["O", 0.9471, 0.1127, 0.6184], ["Nb", 0.4931, 0.3509, 0.9437], ["O", 0.8762, 0.3745, 0.0111], ["N", 0.2408, 0.3747, 0.1629], ["O", 0.8996, 0.9776, 0.8232], ["O", 0.3525, 0.5176, 0.3383], ["Nb", 0.7355, 0.6191, 0.7367], ["O", 0.1603, 0.5905, 0.2543], ["O", 0.8414, 0.5176, 0.6291], ["O", 0.9506, 0.3222, 0.4523], ["O", 0.3942, 0.6356, 0.8373], ["O", 0.5431, 0.3722, 0.3102], ["O", 0.1239, 0.0821, 0.7802], ["Nb", 0.961, 0.7162, 0.5214], ["Nb", 0.4431, 0.4294, 0.4268], ["Nb", 0.2251, 0.4468, 0.2912], ["Nb", 0.845, 0.4705, 0.4813], ["O", 0.0674, 0.6312, 0.6409], ["N", 0.7276, 0.5462, 0.4401], ["O", 0.8344, 0.5872, 0.0393], ["N", 0.8147, 0.4707, 0.8126], ["N", 0.9309, 0.2098, 0.8483], ["Nb", 0.2246, 0.3201, 0.0254], ["Nb", 0.2386, 0.2074, 0.4714], ["O", 0.3728, 0.035, 0.0027], ["O", 0.0921, 0.4038, 0.3406], ["O", 0.3746, 0.1217, 0.4304], ["N", 0.9766, 0.8309, 0.6599], ["O", 0.1819, 0.4422, 0.9462], ["O", 0.9506, 0.568, 0.4559], ["O", 0.9632, 0.2612, 0.2445], ["O", 0.7808, 0.0122, 0.2317], ["Nb", 0.9726, 0.0886, 0.7678], ["O", 0.7318, 0.1362, 0.5537], ["Nb", 0.5147, 0.0465, 0.0181], ["Nb", 0.1435, 0.6842, 0.1393], ["O", 0.1912, 0.8251, 0.2016], ["N", 0.2475, 0.6367, 0.0349], ["O", 0.6699, 0.8287, 0.2879], ["N", 0.1238, 0.6103, 0.8304], ["Si", 0.6888, 0.0122, 0.56], ["Nb", 0.2556, 0.1136, 0.7173], ["O", 0.0051, 0.0277, 0.2266], ["O", 0.5944, 0.1218, 0.3681], ["O", 0.8181, 0.7167, 0.6521], ["O", 0.8666, 0.3165, 0.6413], ["Nb", 0.9171, 0.7091, 0.0083], ["O", 0.0998, 0.2358, 0.0221], ["O", 0.2617, 0.2509, 0.783], ["O", 0.2263, 0.0835, 0.5717], ["O", 0.0201, 0.4382, 0.7263], ["O", 0.1157, 0.196, 0.3829], ["O", 0.7515, 0.3213, 0.4501], ["N", 0.6295, 0.5951, 0.6429], ["O", 0.5546, 0.0185, 0.1667], ["O", 0.3425, 0.8137, 0.9683], ["Nb", 0.0869, 0.9224, 0.1443], ["O", 0.6399, 0.3904, 0.9657], ["O", 0.3623, 0.2784, 0.9942], ["Nb", 0.4035, 0.6436, 0.9732], ["Nb", 0.9468, 0.2463, 0.9952], ["Nb", 0.6477, 0.2675, 0.3524], ["N", 0.1611, 0.853, 0.8324], ["O", 0.5467, 0.184, 0.9739], ["O", 0.3926, 0.4161, 0.569], ["O", 0.6227, 0.7373, 0.4728], ["O", 0.7389, 0.2278, 0.2449], ["O", 0.7087, 0.7889, 0.7999], ["Nb", 0.6477, 0.7757, 0.9418], ["Si", 0.1515, 0.5727, 0.956], ["Nb", 0.7522, 0.4908, 0.9475], ["O", 0.5624, 0.035, 0.5884], ["O", 0.7551, 0.9508, 0.6545], ["N", 0.0456, 0.6087, 0.0358], ["O", 0.0558, 0.77, 0.4463], ["O", 0.5316, 0.718, 0.0162], ["N", 0.6725, 0.6152, 0.8913], ["N", 0.4477, 0.3699, 0.802], ["O", 0.3275, 0.0038, 0.793], ["O", 0.2266, 0.4721, 0.7049], ["O", 0.1552, 0.9751, 0.0261], ["Nb", 0.8824, 0.1282, 0.2324], ["Nb", 0.8613, 0.2034, 0.5253], ["Nb", 0.3358, 0.361, 0.6965], ["Si", 0.6254, 0.6099, 0.5073], ["N", 0.9347, 0.7537, 0.8621], ["O", 0.5824, 0.9291, 0.9431], ["O", 0.4413, 0.4888, 0.0025], ["O", 0.5192, 0.5496, 0.4629], ["N", 0.6926, 0.9445, 0.4433], ["O", 0.3053, 0.3291, 0.3882], ["Nb", 0.2631, 0.9258, 0.9175], ["Nb", 0.4853, 0.1529, 0.5229], ["O", 0.2075, 0.2999, 0.5772], ["O", 0.8847, 0.1316, 0.3937], ["Nb", 0.6517, 0.9835, 0.286], ["O", 0.7674, 0.7902, 0.0252], ["Si", 0.1092, 0.5309, 0.7202], ["Si", 0.8922, 0.4229, 0.7128], ["O", 0.3946, 0.1976, 0.6352], ["O", 0.5364, 0.2871, 0.4887], ["O", 0.8791, 0.1441, 0.0789], ["O", 0.8326, 0.7676, 0.4393]]}, "run_times": ["r²SCAN and HSE06 on the channel's crystal in our DFT code (8 atoms): 8 s on 16 vCPUs (Intel Xeon).", "melt, quench and vibrations of the glass with PET-MAD, 6 runs (108 atoms): 2,073 to 2,268 s each on 4 vCPUs (AMD EPYC).", "r²SCAN relaxation of the glass in our DFT code, 6 runs (108 atoms): 486 to 886 s each on 16 vCPUs (AMD EPYC, Intel Xeon).", "levels of the glass in our DFT code, once with HSE06 and twice with dielectric-dependent PBE0, 6 runs (108 atoms): 306 to 888 s each on 16 vCPUs (AMD EPYC, Intel Xeon).", "melt and quench of the insulator on the channel with PET-MAD, 10 runs (274 atoms): 1,132 to 3,051 s each on 16 vCPUs (AMD EPYC).", "r²SCAN relaxation of the stack in our DFT code, 10 runs (370 atoms): 213 to 653 s each on 16 vCPUs (AMD EPYC, Intel Xeon)."]}